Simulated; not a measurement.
{"formula": "ScPdAg", "space_group": "Cmcm", "property": "optical response and colour of a metal", "method": {"name": "r²SCAN", "program": "dft", "known_error": "In our tests on 21 metals, its reflectance near 633 nm missed the measured one by 4 percentage points in the median, but by 19 to 28 in copper, TiN and AuAl₂, and in an earlier test by 38 in VN."}, "notes": ["The spectrum is that of independent particles, without local fields or spin–orbit coupling. The free electrons' damping isn't calculated, but taken as 0.1 eV. The transitions between bands are smeared by 0.1 eV, and their lifetimes, which would smooth peaks and dips, are left out.", "A reflectance is a flat surface's at normal incidence, and the colour is that of its mirror reflection in daylight. They and ε are means over polarisations. The film is free-standing and has that mean ε, and the sunlight is AM1.5G. The sphere is far smaller than the wavelength, and a value for a range is a mean over photon energy. The dip is the lowest clear local minimum from 390 to 750 nm, and its place is only rough.", "r²SCAN puts the filled d bands of Ag too high, so any transitions from them begin too low, in a true metal by some tenths of an eV.", "The lowest plasmon is taken as the first energy at which ε₁ rises through zero with an ε₂ under 2, or under 5 if that zero is sharp. The strongest peak of energy loss can lie far higher. Over 8 eV ε₁ often grazes zero, so the plasmon can be many eV wide, and another zero could have counted. Its energy hasn't been tested against measurement."], "values": {"unscreened_plasma_energy_of_free_electrons_eV": 4.26, "least_unscreened_plasma_energy_over_polarisations_eV": 2.54, "polarisation_of_plasmon_and_onset": "along a", "lowest_plasmon_eV": 10.49, "interband_onset_eV": null, "reflectance_percent": {"450 nm": 43, "550 nm": 45, "633 nm": 54, "650 nm": 55}, "permittivity_at_633_nm": {"ε1": -3.8, "ε2": 15}, "dip_in_reflectance": {"wavelength_nm": 400, "reflectance_percent": 36}, "interband_ε2": {"0.5 eV": 35, "0.75 eV": 31, "1 eV": 27, "1.25 eV": 22, "1.5 eV": 22, "2 eV": 14, "3 eV": 9.2, "5 eV": 11}, "plasmonic_quality_−ε1/ε2_at_633_nm": 0.26, "colour_CIELAB": {"L*": 74, "a*": 7, "b*": 6, "C*": 9}, "sunlight_absorbed_by_an_opaque_piece_percent": 45, "daylight_through_a_10_nm_film_percent": 37, "width_of_hyperbolic_range_eV": 0.0, "absorption_of_a_small_sphere_in_water_um2_per_um3": {"400 to 700 nm": 20, "700 to 1350 nm": 6.4}, "mean_interband_ε2_from_800_to_2500_nm": 27}, "structure": {"cell": {"a": 3.569, "b": 13.747, "c": 4.275}, "sites": [["Sc", "4c", 0, 0.0891, 0.25], ["Pd", "4c", 0, 0.4272, 0.25], ["Ag", "4c", 0, 0.7588, 0.25]], "relaxed_in": "r²SCAN", "starting_structure": "a calculated one from the Alexandria database"}, "ground_state": {"method": "r²SCAN", "program": "dft", "energy_above_hull_meV_per_atom": 8, "magnetic_order": "none"}, "notes_on_the_results": {"notes": ["The free electrons' plasma energy is 4.26 eV (5.3 along a, 2.5 along b and 4.5 along c). The plasmon is given for light polarised along a, where the crystal conducts best. That polarisation's ε₁ first rises through zero at 2.29 eV, but with an ε₂ of 7.3 that is too damped to count as a plasmon. The lowest zero that is sharp, or has little loss, is the plasmon at 10.49 eV.", "Up to 8 eV, the mean ε₂ of the transitions between bands has a local peak of 12 at 4.1 eV. For light polarised along a, the ε₂ of the transitions between bands is already over 1 at 0.3 eV, the lowest energy that is looked at, so no onset is given. A clear window, in which it stays under 1 just above the plasmon, is looked for only where the plasmon lies under 5 eV.", "At 633 nm, by axis, ε is −4.1 + 12i along a, 1.5 + 14i along b and −9.0 + 19i along c. Depending on the polarisation, it reflects 53% along a, 46% along b and 63% along c, a contrast of 17 points.", "The absorption of a small sphere of it in water has no strong, clear peak between 0.5 and 5 eV, but rises to 48 μm² per μm³ by 5 eV. The sphere's plasmon needs ε₁ near −3.5 and a small ε₂.", "From 1.57 eV to 2.94 eV, ε₁ is negative for one polarisation and positive for another, and that is the widest of several such stretches. But to count as hyperbolic it has to be larger in size than ε₂ in both, and no such range is 0.05 eV wide. Within that stretch it comes nearest at 2.31 eV, where ε is 0.28 + 7.3i along a, 4.1 + 13i along b and −3.4 + 10i along c."]}, "run_times": {"this_property": ["r²SCAN single point with independent-particle optics (6 atoms, 576 k-points, 102 bands, k·p interpolation between the k-points): 83 s on 4 vCPUs (AMD EPYC)."]}}